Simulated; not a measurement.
{"formula": "CsMgAsO4·6H2O", "space_group": "F-43m", "property": "electric field gradients and quadrupole couplings", "method": {"name": "r²SCAN", "program": "dft", "known_error": "In our tests on 74 crystals, 83 quadrupole couplings of various elements lay typically 10% from the measured ones, and within 25% four times in five, though small ones can be far off."}, "notes": ["The gradients are for atoms at rest. Vzz is the tensor's principal value of largest size. A coupling is the size of eQVzz/h, for the isotope's tabulated quadrupole moment Q (Stone, IAEA, INDC(NDS)-0833, 2021). A site's number counts its element's sites in the structure's order.", "Our tests had no ²H. Where water or a CH₃, NH₃ or NH₄ group turns, a measured coupling is an average, and can be far smaller.", "The remaining notes are on the crystal's structure and ground state.", "The gap in r²SCAN is typically 20 to 30% too narrow, by our tests."], "values": {"sites": {"Cs": {"Vzz_1e21_V_per_m2": 0.0}, "Mg": {"Vzz_1e21_V_per_m2": 0.0}, "H": {"Vzz_1e21_V_per_m2": 2.91, "asymmetry": 0.16, "isotope": "2H", "quadrupole_coupling_size_MHz": 0.201, "highest_NQR_line_MHz": 0.159}, "As": {"Vzz_1e21_V_per_m2": 0.0}, "O1": {"Vzz_1e21_V_per_m2": 12.2, "asymmetry": 0.0, "Vzz_axis": "along ⟨111⟩ (towards a neighbouring As)", "isotope": "17O", "quadrupole_coupling_size_MHz": 7.56, "highest_NQR_line_MHz": 2.27}, "O2": {"Vzz_1e21_V_per_m2": -12.6, "asymmetry": 0.77, "Vzz_axis": "along ⟨110⟩", "isotope": "17O", "quadrupole_coupling_size_MHz": 7.81, "highest_NQR_line_MHz": 2.15}}}, "structure": {"cell": {"a": 10.169}, "sites": [["Cs", "4a", 0, 0, 0], ["Mg", "4c", 0.25, 0.25, 0.25], ["H", "48h", 0.1938, 0.1938, 0.5102], ["As", "4b", 0.5, 0.5, 0.5], ["O", "16e", 0.5961, 0.5961, 0.5961], ["O", "24g", 0.0462, 0.25, 0.25]], "relaxed_in": "r²SCAN", "starting_structure": "a measured one from the Crystallography Open Database"}, "ground_state": {"method": "r²SCAN", "program": "dft", "energy_above_hull_meV_per_atom": 0, "magnetic_order": "none"}, "notes_on_the_results": {"notes": ["By Löwdin's projections, O1's p orbital along the axis of Vzz holds 1.48 electrons, and the two across it 1.78 each on average; O2's p orbital along the axis of Vzz holds 1.93 electrons, and the two across it 1.61 each on average. These counts move charge from anions to cations, so they compare only between sites with like neighbours, and to about 0.03 electron. In our tests such counts followed large changes of a gradient, but not always those of about 10%."]}, "run_times": {"this_property": ["r²SCAN single point with electric field gradients (25 atoms, 6×6×6 k-mesh): 12 s on 4 vCPUs (AMD EPYC).", "r²SCAN single point (25 atoms, 6×6×6 k-mesh): 16 s on 4 vCPUs (AMD EPYC).", "Together these used 1.9 vCPU-minutes."]}}